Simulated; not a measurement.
{"material": "amorphous As₃₂Se₃₉Te₂₉", "nominal_atomic_percent": {"As": 32.0, "Se": 39.0, "Te": 29.0}, "how_its_cells_were_made": "A learned potential (a NEP) cooled 6 melts of about 100 atoms (starting temperature 1200 K) at 0.7 K/ps, under 0.3 GPa, and another, PET-MAD, annealed them. VASP, in r²SCAN+rVV10 without spin, then relaxed each glass's atoms and volume at 0 K. The melts were cooled under a load, which was chosen to bring six trial glasses near their measured densities. So fast a quench leaves more disorder than a real glass has, and the composition may really crystallise or unmix.", "cells": 6, "density": {"method": "The volume that VASP's r²SCAN+rVV10 gave after the learned potential's quench.", "known_error": "It was about 4% under the measured density in 32 chalcogenide glasses and films.", "g_per_cm3": 4.88}, "thermal_conductivity": {"method": "Calculated by the harmonic theory of Allen and Feldman, in r²SCAN+rVV10 without spin, by our plane-wave PAW DFT code. That relaxed each cell's atoms again at its volume, to 0.003 eV/Å, and found its force constants by perturbation theory, at 300 eV and Γ. They were interpolated to 4×4×4 wavevectors, with the long-ranged forces of the Born charges. Those forces are left out in cells 4 and 5, where the filled and empty levels at that k-point, which may be a defect's, lie within 0.5 eV, and the levels there are smeared by 0.05 eV. A mode's diffusivity sums its couplings to the others by the heat flux, and we gave that sum's delta function a Gaussian's standard deviation of 0.32 to 0.33 meV, which is four spacings of the lower half of the modes. The modes have Bose–Einstein statistics, and the structure is frozen at every temperature. Anharmonicity, the long free paths of sound waves, any electrons' heat and a film's interfaces are left out.", "known_error": "It usually reads low, and it failed its check on changes. For about 35 chalcogenide glasses and films at room temperature, it gave a median of about 0.75 of the measured value, and 0.6 to 1.15 for eight in ten. Most bulk selenides read about 0.7, as did Ge₂Sb₂Te₅, the best-measured film, while one laboratory's films and two Te-rich glasses mostly read high. It followed the changes among bulk Ge–Ga–Se glasses, but among like tellurides it did worse than assuming none. Other temperatures are unchecked, and many such glasses soften or crystallise below 600 K.", "numerical_tests": "In tests on about ten chalcogenide cells, another k-point moved the value at 300 K by up to 4%, and the recommended 500 eV by about 1% at most. Leaving out the Born charges' forces lowered it by 2 to 6%. VASP's force constants, with our own sum, gave 7% more in one cell. Twice the atoms moved GeSe₂'s by −1 ± 3%.", "cautions": ["Some of these results are doubtful; see the notes after them."], "at_300_k_w_per_m_k": 0.136, "its_standard_error_over_the_cells": 0.002, "by_cell_at_300_k_w_per_m_k": {"1": 0.133, "2": 0.14, "3": 0.133, "4": 0.133, "5": 0.131, "6": 0.144}, "thermal_diffusivity_at_300_k_mm2_per_s": 0.107, "by_temperature_w_per_m_k": {"100 K": 0.126, "150 K": 0.132, "200 K": 0.134, "250 K": 0.135, "300 K": 0.136, "400 K": 0.136, "500 K": 0.137, "600 K": 0.137}, "notes_on_the_results": {"cautions": ["In cells 2, 3, 4 and 6, some interpolated modes away from Γ are imaginary, and are left out.", "In cell 4, halving or doubling the Gaussian changes the value at 300 K by 11%.", "In cell 4, halving or doubling the Gaussian changes the value at 100 K by 13%."]}}, "minimum_thermal_conductivity": {"method": "Cahill and Pohl's formula, for comparison, with the speeds of sound from Voigt's averages of VASP's r²SCAN+rVV10 elastic constants. For those a learned potential proposed how the ions follow a strain.", "known_error": "It reads high. For about 35 chalcogenides, the value at 300 K was a median 1.3 times the measured one, and 1.1 to 2.1 for eight in ten. Such cells' Young's moduli average about 14% under the measured ones, so the speeds are probably a little low.", "longitudinal_and_transverse_speeds_km_per_s": [2.12, 1.1], "at_300_k_w_per_m_k": 0.24, "at_high_temperature_w_per_m_k": 0.24}, "thermodynamics": {"method": "Our harmonic sums over the same r²SCAN+rVV10 modes of our DFT code, at constant volume.", "known_error": "They weren't checked against measurements. They leave out anharmonicity, expansion, the glass transition and the configurational entropy.", "heat_capacity_j_per_g_k": {"100 K": 0.203, "150 K": 0.234, "200 K": 0.249, "250 K": 0.257, "300 K": 0.261, "400 K": 0.266, "500 K": 0.268, "600 K": 0.269}, "vibrational_entropy_at_300_k_j_per_k_and_mole_of_atoms": 45.0, "zero_point_energy_mev_per_atom": 23.0}, "vibrations": {"method": "Our sums over the same harmonic r²SCAN+rVV10 modes and Allen–Feldman diffusivities of our DFT code, with the cells pooled. A participation ratio is 1 where all atoms share a mode's energy equally.", "known_error": "They weren't checked against measurements. In four cells of various glasses, VASP's wavenumbers agreed within about 5 cm⁻¹ (root mean square). So small a cell describes the lowest band poorly, and overstates a localised mode's participation ratio.", "columns": ["per cent of the modes", "their mean diffusivity in mm²/s", "per cent of the conductivity at 300 K", "their mean participation ratio at Γ", "per cent of the infrared intensity at Γ, by the Born charges of cells 1, 2, 3 and 6"], "by_wavenumber_per_cm": {"0 to 20": [3.6, 0.446, 15.5, 0.41, 0.5], "20 to 40": [11.1, 0.257, 27.9, 0.48, 2.1], "40 to 60": [13.0, 0.177, 22.4, 0.46, 3.9], "60 to 80": [12.4, 0.126, 15.1, 0.41, 5.5], "80 to 100": [10.0, 0.085, 8.2, 0.38, 6.0], "100 to 120": [7.2, 0.053, 3.6, 0.26, 4.8], "120 to 140": [4.6, 0.024, 1.0, 0.14, 5.0], "140 to 160": [3.5, 0.015, 0.5, 0.08, 7.1], "160 to 180": [3.8, 0.014, 0.5, 0.07, 7.6], "180 to 200": [5.3, 0.019, 0.9, 0.09, 13.8], "200 to 220": [7.4, 0.027, 1.8, 0.14, 19.5], "220 to 240": [7.2, 0.021, 1.3, 0.13, 11.7], "240 to 260": [6.8, 0.015, 0.9, 0.12, 7.2], "260 to 280": [3.8, 0.01, 0.3, 0.08, 5.0], "280 to 300": [0.2, 0.0, 0.0, 0.03, 0.5], "300 to 320": [0.1, 0.0, 0.0, 0.03, 0.0]}}, "dielectric_response": {"method": "Perturbation theory in r²SCAN+rVV10 by our DFT code, on one shifted k-point, with the ions' part from the harmonic modes at Γ. One soft mode can dominate that part in a cell, so these are medians over cells 1, 2, 3 and 6.", "known_error": "These weren't checked against measurements, and defect levels in a quenched cell's gap can inflate them. In 99 chalcogenide cells the electronic constant was a median 6% above that of a method in VASP, and the static one 9%. In cells 1, 2, 3 and 6, the program warned that the k-points may be too few for this response.", "electronic_dielectric_constant": 11.4, "static_dielectric_constant": 18.6, "mean_born_charges_e": {"As": 1.62, "Se": -1.31, "Te": -0.01}}, "run_times": ["r²SCAN+rVV10 relaxation, perturbation theory with a field and Allen–Feldman sums in our DFT code, 4 runs (100 atoms): 1,093 to 1,447 s each on 16 vCPUs (AMD EPYC).", "r²SCAN+rVV10 relaxation, perturbation theory and Allen–Feldman sums in our DFT code, 2 runs (100 atoms): 967 to 1,077 s each on 16 vCPUs (AMD EPYC)."]}